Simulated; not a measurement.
{"formula": "ZnPtF6", "space_group": "P-31c", "property": "effective masses", "method": {"name": "r²SCAN without spin–orbit coupling or phonons, as the bare bands' conductivity masses, averaged over each edge's carriers at 300 K", "program": "The DFT code and BoltzTraP2 26.3.1"}, "notes": ["A carrier's mass is the harmonic mean over directions.", "The distance to the next band is the least at one k-point, among the states within 0.1 eV of the edge.", "Spin–orbit coupling on its heavy atoms can change the masses markedly.", "Coordinates of k are in the reciprocal axes of the conventional cell.", "The remaining notes are on the crystal's structure and ground state.", "In our tests on compounds of Rh, Ir, Pd, Pt or Au with oxygen or a halogen, the gap in r²SCAN was typically 30 to 50% narrower than HSE06's, which may itself be too wide.", "With spin–orbit coupling a gap in r²SCAN is usually too narrow, so it needn't be nearer the real one than the gap without."], "caution": "Some of these results are doubtful; see the notes after them.", "values": {"electron_mass_mₑ": 1.9, "electron_masses_by_direction_mₑ": {"in the ab plane": 2.3, "along c": 1.3}, "electron_density_of_states_mass_mₑ": 4.2, "effective_density_of_conduction_states_at_300_K_per_cm3": 2.2e+20, "conduction_bottom_at": "M", "distance_to_the_next_conduction_band_eV": 0.08, "hole_mass_mₑ": 7.0, "hole_masses_by_direction_mₑ": {"in the ab plane": 13, "along c": 3.6}, "hole_density_of_states_mass_mₑ": 17, "effective_density_of_valence_states_at_300_K_per_cm3": 1.7e+21, "valence_top_at": "near k = (0.67, −0.33, 0.07)", "distance_to_the_next_valence_band_eV": 0.0}, "structure": {"cell": {"a": 4.908, "c": 9.3}, "sites": [["Zn", "2c", "1/3", "2/3", 0.25], ["Pt", "2b", 0, 0, 0], ["F", "12i", 0.0086, 0.3262, 0.1223]], "relaxed_in": "r²SCAN", "starting_structure": "a calculated one from the Alexandria database"}, "ground_state": {"method": "r²SCAN", "program": "dft", "energy_above_hull_meV_per_atom": 5, "magnetic_order": "none"}, "notes_on_the_results": {"notes": ["With spin–orbit coupling the valence top is at Γ, so the holes' masses may differ from these.", "The remaining notes are on the crystal's structure and ground state.", "The crystal lies 5 meV per atom above another structure of this formula, a measured one (COD 1536605) in space group R-3."], "on_the_method": {"known_error": "We have no test on bands as narrow as its holes', whose masses depend strongly on the functional, and whose real carriers often hop as small polarons."}}, "run_times": {"this_property": ["r²SCAN single point with band energies (16 atoms, 75 k-points, bands at 44 k-points): 12 s on 4 vCPUs (AMD EPYC).", "r²SCAN single point with band energies, 4 runs (16 atoms, 75 k-points): from 10 s (bands at 269 k-points) to 14 s (bands at 320 k-points) on 16 vCPUs (AMD EPYC), summing to 52 s.", "BoltzTraP2, band interpolation and Boltzmann transport (16 atoms, 9 bands, 545 irreducible k-points): 9 s on 4 vCPUs (Intel Xeon).", "Together these used 15 vCPU-minutes."]}}